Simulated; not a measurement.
{"formula": "Al2O3", "space_group": "R-3c", "property": "point defect", "of": {"defect": "Sn on Al's site"}, "method": {"name": "HSE06 supercell at one k-point, with the atoms relaxed from where r²SCAN left them after a search in PBEsol, and corrected for its size, with r²SCAN's changes of energy in a larger supercell of 190 atoms", "program": "VASP 6.6.1, with our DFT code for the band gap and the permittivities, and pydefect 0.10.1 for the correction", "known_error": "Twenty donors' levels were 0.13 eV from measured ones on average, but the eight deeper than 0.1 eV were 0.3 off and the worst 1.2; those tests had no larger supercell and no relaxation in the hybrid. This method failed a later check on impurities of many sorts, though it would have passed without the cases in Ge. It missed 11 of 52 measured levels, and we allowed at most a fifth. With each missed one put at a band edge, it was off by 17% of the gap on average, and a guess of mid-gap by 24%. That leaves out 54 more, which it hadn't settled or hadn't been run for. Of the 33 in hosts other than Ge it missed 2, and was off by 9%, against that guess's 24%."}, "notes": ["Charges from +1 to −1 were calculated, in a supercell of 80 atoms whose images lie 9.5 Å apart. There, at one mean-value k-point, away from Γ, VASP relaxed 13 defect structures with PBEsol, and then, with r²SCAN, the best at each charge that the defect held. A relaxation stops, often at its first step in the second functional, once it is predicted to gain under 4 meV more in the first or 8 meV in the second, and that gain is counted. One that runs out of steps may have up to 50 meV left. The size correction (after Kumagai and Oba) uses a static permittivity of 9.3 to 11.3 by axis.", "Only the nearest neighbours are listed, so longer bonds may be left out.", "The remaining notes are on the crystal's structure and ground state.", "The gap in r²SCAN is typically 20 to 30% too narrow, by our tests."], "caution": "Some of these results are doubtful; see the notes after them.", "structure": {"cell": {"a": 4.759, "c": 12.995}, "sites": [["Al", "12c", 0, 0, 0.1481], ["O", "18e", 0.3064, 0, 0.25]], "relaxed_in": "r²SCAN", "starting_structure": "a measured one from the Crystallography Open Database"}, "values": {"host_band_gap_eV": 8.09, "stable_charges": [1, -1], "transition_levels": [{"charges": "+1/-1", "above_valence_band_eV": 5.83, "below_conduction_band_eV": 2.27}]}, "ground_state": {"method": "r²SCAN", "program": "our DFT code", "energy_above_hull_meV_per_atom": 0, "magnetic_order": "none"}, "notes_on_the_results": {"notes": ["VASP then relaxed the perfect cell and three of the defect's structures in HSE06, on the same lattice. The perfect cell's atoms hardly moved. The valence-band top is the perfect cell's highest level, moved by r²SCAN's step from its k-point to the true top, and the gap of 8.1 eV is HSE06's by our DFT code.", "With r²SCAN, VASP also relaxed the states that are stable or nearly so in a larger supercell, of 190 atoms whose images lie 12.7 Å apart, and corrected them likewise. That changed their energies by −0.02 eV at +1, −0.10 eV at 0 and −0.29 eV at −1. HSE06 wasn't run in that cell, and its energies at those charges are given the same changes. A still larger cell might move a level by up to as much again, either way.", "As the Fermi level rises through the gap, the defect's charge goes from +1 to −1. (+1/−1) lies 5.83 eV above the valence-band top and 2.27 eV below the conduction-band bottom. It takes more than one electron at once (negative U), and there the charge 0 lies 0.11 eV higher.", "Counting from the valence-band top, the study from r²SCAN's energies, in the same gap, has (+1/−1) at 5.91 eV.", "At a charge of +1, it has 6 O at 1.96 to 2.07 Å, where Al had 6 O at 1.86 to 1.97 Å. At a charge of −1, it has 6 O at 2.14 to 2.40 Å, where Al had 6 O at 1.86 to 1.97 Å, and lies 0.4 Å off the site.", "The defect's own relaxation in HSE06 gained 0.01 eV at +1, 0.01 eV at 0 and 0.01 eV at −1.", "The following capture's numbers are only for information, and aren't settled, since one of its two states isn't counted as stable. At a charge of −1 the defect can capture a hole from the valence-band top, which frees 5.72 eV. The atoms then move, by 2.3 amu^½ Å in mass-weighted distance, and give 1.47 eV to phonons, so the emission peaks at 4.25 eV. Of that relaxation, 0.50 eV is the correction for the cell's size, mostly for the ions' polarisation beyond it. The motion and its forces are only those within the cell. By the forces that set off that motion, the phonons' mean energy is 78 meV, and so the Huang–Rhys factor is 19. That makes the band 0.80 eV wide at half its height in the cold, and 0.84 eV at 300 K. The two states' parabolas cross 3.1 eV up, which is the classical barrier to capture without light. Any error in HSE06's gap passes into these energies. This capture is at the level (0/−1), 5.72 eV above the valence-band top and 2.37 eV below the conduction-band bottom. That isn't among the levels above, since the state at a charge of 0 misses being stable by 0.11 eV where it comes nearest. In that state, with one unpaired electron and 45% of the atoms' spin on one Sn, it has 6 O at 2.05 to 2.22 Å, where Al had 6 O at 1.86 to 1.97 Å.", "HSE06 often makes so wide a gap too narrow, by a few tenths of an eV or, in the widest, by over 2 eV, so levels may lie further from one edge or both than is given, and one just inside the true gap may be missed.", "The functionals r²SCAN and HSE06 agree that this defect can turn positive (a donor level) or negative (an acceptor level), and that it is stable at a charge of +1 and −1. A level counts here however deep it is, and needn't dope the crystal. Further charges may be stable in r²SCAN. The one level that can be compared is (+1/−1): r²SCAN and HSE06 put it 73% and 72% of the way up their gaps, and differ by 1% of the gap. These results aren't independent: the hybrid starts from r²SCAN's structures and spins and tries no other charge, and r²SCAN takes HSE06's band edges. The defect wasn't calculated in DD-RSH-CAM.", "Across a series of dopants on Al's site in this crystal, r²SCAN, HSE06 and DD-RSH-CAM agree on the trend of the levels that all three give as values. Among 5 dopants, 13 pairs of those levels have the same charges and lie at least 5% of the gap apart in some functional, and all three put 13 of these pairs in the same order. That leaves out any level that one of them doesn't settle, on which they may agree less. On whether a dopant can turn positive, negative, both or neither anywhere in the gap, they agree for 6 of the 6 whose stable charges all three give."]}, "run_times": {"this_property": ["Our DFT code, r²SCAN single point (10 atoms, 100 k-points): 6 s on 4 vCPUs (Intel Xeon).", "Our DFT code, HSE06 single point with band energies (10 atoms, 4×4×4 k-mesh, bands at 1 k-point): 9 s on 16 vCPUs (AMD EPYC).", "Our DFT code, r²SCAN single point with band energies (10 atoms, 6×6×6 k-mesh, bands at 4 k-points): 5 s on 4 vCPUs (Intel Xeon).", "Our DFT code, r²SCAN DFPT Γ-point phonons, permittivity and Born charges with their ground state (10 atoms, 100 k-points, further k-points of its own for the field's response): 9 s on 16 vCPUs (AMD EPYC).", "pydefect, finite-size charge corrections, 17 runs: 2 s each on 4 vCPUs (Intel Xeon), summing to 34 s.", "Its runs, timed or not, include those on the perfect crystal, and the semilocal search for the defect's structures."]}}